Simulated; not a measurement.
{"formula": "Co2Ni", "space_group": "I4_1/amd", "property": "relaxed structure and formation energy", "method": {"name": "r²SCAN", "program": "dft", "known_error": "On magnetic metals in our tests, it missed measured formation enthalpies by 0.08 eV per atom and volumes by 2% on average. Its competing phases and elements may have used any of our builds. Put on one zero, their energies agreed within 0.13 meV per atom in nine of ten, but about one magnetic run in fifty ended in another state."}, "notes": ["A learned potential took the relaxation's first steps, and DFT finished it. No distortion of lower symmetry was looked for, except any that an order of spins or orbitals brings, so the crystal may be unstable against one.", "The hull is built from a list of measured and predicted phases of these elements, in the same method. Most of those were relaxed by a learned potential and then loosely by DFT, which in a few left the potential's cell as it was.", "In our tests the cohesive energies of 22 transition metals missed by 0.4 eV per atom on average, and a compound carries its elements' errors in proportion.", "The states at the Fermi level are averaged over about 0.1 eV.", "A label such as Co1 counts that element's sites, in the structure's order.", "The formation energy is relative to ferromagnetic fcc Co (lower in r²SCAN than its usual form) and ferromagnetic fcc Ni.", "r²SCAN puts the magnetic metals Cr, Fe and Co too low in energy beside many of their compounds, so one that has been made can seem unstable, most of all where that element is among its competing phases. In our tests, the formation energies of CoSb, Co₂P, Zr₂Co, HfCo₂, FeGe, FeSi and Cr₃Si lay about 0.1 to 0.2 eV per atom above measured ones, but those of Pt's alloys with Cr or Fe (CrPt₃, FePt, FePt₃ and Fe₃Pt) lay about as far below.", "r²SCAN can give a metal moments that are too large, or that the real one lacks, and can choose the wrong order."], "structure": {"origin_choice": 2, "cell": {"a": 3.526, "c": 20.575}, "sites": [["Co", "8e", 0, 0.25, 0.1245], ["Co", "8e", 0, 0.25, 0.2922], ["Ni", "8e", 0, 0.25, 0.791]], "relaxed_in": "r²SCAN", "before_relaxation": {"source": "a calculated one from the Alexandria database", "space_group": "I4_1/amd", "origin_choice": 2, "cell": {"a": 3.538, "c": 20.888}, "sites": [["Co", "8e", 0, 0.25, 0.1244], ["Co", "8e", 0, 0.25, 0.2919], ["Ni", "8e", 0, 0.25, 0.7918]]}}, "values": {"formation_energy_eV_per_atom": -0.005, "energy_above_hull_meV_per_atom": 17, "cohesive_energy_eV_per_atom": 4.71, "band_gap_eV": 0.0, "states_at_fermi_level_per_eV_per_atom": 0.74, "unenhanced_sommerfeld_coefficient_mJ_per_K2_per_mol_of_atoms": 1.74, "density_g_per_cm3": 9.17, "volume_Å3_per_atom": 10.66, "magnetic_order": "ferromagnetic", "kind_of_order_is_decided_in_this_method": true, "net_moment_μB_per_formula_unit": 4.37, "dimensions_of_bonding": 3, "is_polar": false, "nearest_neighbours_Å": {"Co–Co": 2.44, "Ni–Ni": 2.44}, "neighbours": {"Co1": "8 Co (2 at 2.44, 2 at 2.46 and 4 at 2.49 Å) and 4 Ni (2 at 2.46 and 2 at 2.48 Å) [cuboctahedron]", "Co2": "6 Co (2 at 2.44, 2 at 2.46 and 2 at 2.47 Å) and 6 Ni (2 at 2.46 and 4 at 2.49 Å) [cuboctahedron]", "Ni": "2 Ni at 2.44 Å and 10 Co (4 at 2.46, 2 at 2.48 and 4 at 2.49 Å) [cuboctahedron]"}, "lowest_mixture_of_other_formulas": [{"formula": "Co3Ni", "space_group": "P6_3/mmc", "share_of_atoms": 0.667, "formation_energy_eV_per_atom": -0.021, "structure_is_from": "the Materials Project"}, {"formula": "CoNi", "space_group": "Pmma", "share_of_atoms": 0.333, "formation_energy_eV_per_atom": -0.024, "structure_is_from": "our own calculations"}], "energy_above_that_mixture_meV_per_atom": 17}, "notes_on_the_results": {"notes": ["Another structure of this formula, one from Alexandria in space group Cmcm, lies 2 meV per atom below the crystal, which counts as a tie, and has nearly the same volume."]}, "run_times": {"relaxation_and_ground_state": ["The learned potential PET-OMat, first guess at the structure, which DFT may not use (12 atoms): 10 s on 4 vCPUs (AMD EPYC).", "r²SCAN single point, 13 runs (12 atoms): from 9 s (100 k-points, spin-polarised) to 43 s (400 k-points, spin-polarised, light settings) on 4 vCPUs, summing to 6.6 min.", "r²SCAN single point, 13 runs (spin-polarised): from 12 s (12 atoms, 675 k-points) to 80 s (24 atoms, 200 k-points, light settings) on 16 vCPUs, summing to 6.3 min.", "r²SCAN relaxation, 4 runs (spin-polarised): from 18 s (12 atoms, 288 k-points, 6 steps) to 63 s (24 atoms, 144 k-points, 9 steps) on 16 vCPUs, summing to 2.1 min.", "r²SCAN single point with band energies (12 atoms, 675 k-points, bands at 157 k-points, spin-polarised): 23 s on 16 vCPUs (AMD EPYC).", "Together these used 2.8 vCPU-hours."]}}